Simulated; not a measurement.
{"formula": "Ba2Cu(BO3)2", "space_group": "C2/m", "property": "magnetic ground state among collinear orders", "method": {"name": "r²SCAN+U (U = 3 eV on Cu)", "program": "dft", "known_error": "It can choose the wrong order, or give one to a crystal that really has none, and on three antiferromagnets of divalent Cu in our tests, r²SCAN with a U made the strongest coupling 1.3 to 1.9 times the measured one. Its competing phases and elements may have used any of our builds. Put on one zero, their energies agreed within 0.13 meV per atom in nine of ten, but about one magnetic run in fifty ended in another state."}, "notes": ["The moments are spins alone, and a site's is that within a sphere whose radius is about 0.4 of its atom's shortest bond.", "A label such as O2 counts that element's sites, in the structure's order.", "In our tests on ten oxides and oxychlorides of divalent Cu, the gap in r²SCAN with a U missed measured ones by 0.4 eV on average, and was from 1.0 too narrow to 0.4 too wide."], "caution": "Some of these results are doubtful; see the notes after them.", "structure": {"cell": {"a": 10.636, "b": 5.053, "c": 6.175, "beta": 115.51}, "sites": [["Ba", "4i", 0.1949, 0, 0.6949], ["Cu", "2a", 0, 0, 0], ["B", "4i", 0.4796, 0, 0.2232], ["O", "4i", 0.3419, 0, 0.1706], ["O", "8j", 0.0543, 0.2646, 0.2551]], "relaxed_in": "r²SCAN+U (U = 3 eV on Cu)", "starting_structure": "a calculated one from the Open Quantum Materials Database"}, "values": {"magnetic_order": "antiferromagnetic", "kind_of_order_is_decided_in_this_method": true, "net_moment_μB_per_formula_unit": 0.0, "site_moments_μB": {"Cu": [0.67, -0.67], "O2": [0.05, -0.05]}, "list_of_orders": [{"order": "the ground state's order (spins opposed in all of the Cu–Cu pairs at 5.06 Å, half at 5.88 Å and all at 6.17 Å)", "energy_meV_per_magnetic_atom": -38}, {"order": "spins opposed in all of the Cu–Cu pairs at 5.06 Å, half at 5.88 Å and none at 6.17 Å", "energy_meV_per_magnetic_atom": -38}, {"order": "parallel spins", "energy_meV_per_magnetic_atom": 0}, {"order": "spins opposed in none of the Cu–Cu pairs at 5.06 Å, none at 5.88 Å and all at 6.17 Å", "energy_meV_per_magnetic_atom": 0.0}]}, "ground_state": {"method": "r²SCAN+U", "program": "dft", "energy_above_hull_meV_per_atom": 7}, "notes_on_the_results": {"notes": ["By their coarse meshes of k-points, the list's energies can be several meV off.", "The crystal lies 7 meV per atom above another structure of this formula, one from the Materials Project in space group Pnma.", "Spins are opposed in all of the Cu–Cu pairs at 5.05 Å and in half at 5.89 Å. The spins form alternating (1 1 −1) layers, 3.9 Å apart.", "This is the lowest state found from seven collinear starts. The list's distances and energies, per Cu, are from rougher runs with fewer k-points, on the structure relaxed from parallel spins. With the two compared states relaxed and with the full k-points, this state lies 38 meV per Cu below parallel spins. The list leaves out further states, from 0.0 up.", "The electrons with a U may settle in several states, and this is the lowest that a search found in this cell."]}}